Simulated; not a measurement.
{"formula": "TaMnCoRu", "space_group": "F-43m", "property": "optical response and colour of a metal", "method": {"name": "r²SCAN", "program": "dft", "known_error": "In our tests on 21 metals, its reflectance near 633 nm missed the measured one by 4 percentage points in the median, but by 19 to 28 in copper, TiN and AuAl₂, and in an earlier test by 38 in VN."}, "notes": ["The spectrum is that of independent particles, without local fields or spin–orbit coupling. The free electrons' damping isn't calculated, but taken as 0.1 eV. The transitions between bands are smeared by 0.1 eV, and their lifetimes, which would smooth peaks and dips, are left out.", "A reflectance is a flat surface's at normal incidence, and the colour is that of its mirror reflection in daylight. They and ε are means over polarisations. The film is free-standing and has that mean ε, and the sunlight is AM1.5G. The sphere is far smaller than the wavelength, and a value for a range is a mean over photon energy.", "These are the figures of the magnetic order that is given, and can change much with that order. The plasma energy and colour can be far off if the moments are false.", "The lowest plasmon is taken as the first energy at which ε₁ rises through zero with an ε₂ under 2, or under 5 if that zero is sharp. The strongest peak of energy loss can lie far higher. Over 8 eV ε₁ often grazes zero, so the plasmon can be many eV wide, and another zero could have counted. Its energy hasn't been tested against measurement.", "The remaining notes are on the crystal's structure and ground state.", "r²SCAN puts the magnetic metals Cr, Fe and Co too low in energy beside many of their compounds, so one that has been made can seem unstable, most of all where that element is among its competing phases.", "r²SCAN can give a metal moments that are too large, or that the real one lacks, and can choose the wrong order."], "structure": {"cell": {"a": 6.082}, "sites": [["Ta", "4a", 0, 0, 0], ["Mn", "4b", 0.5, 0.5, 0.5], ["Co", "4c", 0.25, 0.25, 0.25], ["Ru", "4d", 0.75, 0.75, 0.75]], "relaxed_in": "r²SCAN", "starting_structure": "a calculated one from the Alexandria database"}, "values": {"unscreened_plasma_energy_of_free_electrons_eV": 2.71, "lowest_plasmon_eV": 16.1, "interband_onset_eV": null, "reflectance_percent": {"450 nm": 56, "550 nm": 54, "633 nm": 54, "650 nm": 53}, "permittivity_at_633_nm": {"ε1": 20, "ε2": 27}, "interband_ε2": {"0.5 eV": 56, "0.75 eV": 36, "1 eV": 31, "1.25 eV": 21, "1.5 eV": 22, "2 eV": 28, "3 eV": 31, "5 eV": 15}, "colour_CIELAB": {"L*": 79, "a*": 2, "b*": -2, "C*": 2}, "sunlight_absorbed_by_an_opaque_piece_percent": 46, "daylight_through_a_10_nm_film_percent": 15, "absorption_of_a_small_sphere_in_water_um2_per_um3": {"400 to 700 nm": 7.1, "700 to 1350 nm": 3.8}, "mean_interband_ε2_from_800_to_2500_nm": 31}, "ground_state": {"method": "r²SCAN", "program": "dft", "energy_above_hull_meV_per_atom": 28, "magnetic_order": "ferromagnetic"}, "notes_on_the_results": {"notes": ["The mean ε₁ first rises through zero at 0.30 eV, but with an ε₂ of 90 that is too damped to count as a plasmon. The lowest zero that is sharp, or has little loss, is the plasmon at 16.10 eV.", "Up to 8 eV, the mean ε₂ of the transitions between bands has a local peak of 32 at 2.9 eV. It is already over 1 at 0.3 eV, the lowest energy that is looked at, so no onset is given. A clear window, in which it stays under 1 just above the plasmon, is looked for only where the plasmon lies under 5 eV.", "The absorption of a small sphere of it in water has no strong, clear peak between 0.5 and 5 eV, but rises to 35 μm² per μm³ by 5 eV. The sphere's plasmon needs ε₁ near −3.5 and a small ε₂."]}, "run_times": {"this_property": ["r²SCAN single point with independent-particle optics (4 atoms, 16×16×16 k-mesh, 73 bands, k·p interpolation between the k-points, spin-polarised): 93 s on 4 vCPUs (AMD EPYC)."]}}